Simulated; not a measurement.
{"material": "amorphous Sc₀.₆Zr₀.₄O₁.₇ on monolayer MoS₂", "family": "amorphous insulators on monolayer channels", "design": {"channel": "MoS2", "host": "Sc", "guest": "Zr", "share": 0.4, "nitrogen": 0}, "what": "one periodic stack of amorphous Sc₀.₆Zr₀.₄O₁.₇ and monolayer MoS₂, with two interfaces", "formula": "Mo12Sc26Zr17H8O77S24", "method": "A stack is periodic, with one perfect trigonal prismatic sheet of 12 formula units between the two faces of a film of the insulator. The film was melted and quenched alone by the learned potential PET-MAD, with every mass set to 25 u, and four hydrogens on each face, which extra anions balance (two H₂O in an oxide). Restraints kept it within 21 Å, the anions apart, and each hydrogen on an anion near its face. That potential, with D3's dispersion, laid the sheet on the film and set the stack's height. Then r²SCAN+rVV10 relaxed its atoms for up to about eight steps at Γ, and r²SCAN at one other k-point lined up the sheet and the film's middle by the potentials at their atoms. The insulator's edges are medians over 6 cells of the glass alone, which PET-MAD quenched and r²SCAN relaxed. They are from PBE0 with 1/ε∞ of exact exchange, in one snapshot of PET-MAD's zero-point and 300 K vibrations. The sheet is cut from the 2H crystal, as r²SCAN+rVV10 relaxes that. Its edges are the free sheet's in HSE06, each moved as spin–orbit coupling moves r²SCAN's. The code is our DFT code, but for the crystal, the spin–orbit shifts and the glass's ε∞, which are VASP's.", "check_against_measurements": {"summary": "This method failed its check, against 20 barriers for holes by photoemission on MoS₂ and WS₂ of one or more layers. A change of insulator was 1.31 eV off (root mean square), where 0.5 was allowed and predicting no change gives 1.28. The values were 1.0 eV off, and the worst, one each of TiO₂ and ZnO, 2.5 eV. Three changes of channel on silica were 0.95 eV off, against 0.57. Six conduction edges by internal photoemission were from 0.4 eV too low to 1.4 eV too high. These figures are from before hydrogen was tethered to the anions in the melt. The channel's gap, which the barrier for electrons subtracts, is unchecked, as are the density, the permittivity and the bonds.", "properties": {}}, "caveats": ["The barriers rest on the dipoles of the film's faces, which the potential and the assumed amount of hydrogen set, and the standard errors leave that out. The potential feels no long-range field, and nothing keeps a film unpolarised. So a stack's barriers are for the film's middle, between faces whose own can differ by 2 eV. An insulator that is grown on a sheet may meet it quite differently, and its screening of the sheet's gap isn't included.", "A stack has a gap if r²SCAN gives it over 0.3 eV at its one k-point. The others are averaged in, and the mean is unsound if they are the majority.", "By our own rule, a cell is partly crystallised if its cations' strongest Bragg peak is over half a perfect crystal's. Glassy ones have 0.15 to 0.4 of it, and some lie between.", "The hybrid's gaps of these glasses can miss those of real films by about 2 eV either way. Silica's is 9.9 eV against a measured 8.9 (Afanas'ev and Stesmans, 2000).", "The quick quench leaves defects in some films, such as molecules of water, or silicon with under four anions."], "this_stack": {"electron_barrier_ev": 2.597, "hole_barrier_ev": 0.951, "r2scan_gap_at_one_k_point_ev": 2.08}, "mean_of_all_stacks": {"electron_barrier_ev": 2.392, "hole_barrier_ev": 1.156, "percent_with_a_gap": 100.0}, "partly_crystallised": false, "strongest_bragg_peak_of_the_cations": 0.282, "closest_pair_across_without_hydrogen": {"atoms": "S–O", "angstrom": 2.82}, "hydrogens_on_no_anion": 0, "oxygens_with_two_or_more_hydrogens": 1, "quench_ps": 14.1, "structure_from_learned_potential": {"lattice_angstrom": [[11.0, 0.0, 0.0], [-5.5, 9.526, 0.0], [0.0, 0.0, 23.84]], "sites_fractional": [["Mo", 0.1616, 0.6505, 0.0711], ["S", 0.8273, 0.318, 0.0064], ["S", 0.8284, 0.3178, 0.1373], ["Mo", 0.3301, 0.9842, 0.071], ["S", 0.9941, 0.6501, 0.006], ["S", 0.9942, 0.6508, 0.1361], ["Mo", 0.1631, 0.1517, 0.0698], ["S", 0.8277, 0.8172, 0.0056], ["S", 0.8273, 0.8181, 0.1357], ["Mo", 0.327, 0.484, 0.0709], ["S", 0.9939, 0.1523, 0.0057], ["S", 0.995, 0.152, 0.1341], ["Mo", 0.494, 0.8177, 0.0711], ["S", 0.1612, 0.4848, 0.0057], ["S", 0.1621, 0.4852, 0.1365], ["Mo", 0.4936, 0.317, 0.0716], ["S", 0.1632, 0.9824, 0.0061], ["S", 0.164, 0.986, 0.1344], ["Mo", 0.6599, 0.6502, 0.0711], ["S", 0.3291, 0.3185, 0.0052], ["S", 0.3268, 0.3177, 0.1363], ["Mo", 0.8259, 0.9839, 0.0704], ["S", 0.4939, 0.6511, 0.0058], ["S", 0.4938, 0.6509, 0.1363], ["Mo", 0.661, 0.1513, 0.0717], ["S", 0.3281, 0.8172, 0.0058], ["S", 0.328, 0.8174, 0.1366], ["Mo", 0.827, 0.4836, 0.0718], ["S", 0.4953, 0.1517, 0.0061], ["S", 0.495, 0.1519, 0.137], ["Mo", 0.9951, 0.8172, 0.0707], ["S", 0.6598, 0.4824, 0.0067], ["S", 0.6599, 0.4847, 0.1369], ["Mo", 0.9953, 0.3203, 0.071], ["S", 0.6596, 0.9849, 0.0057], ["S", 0.6609, 0.9843, 0.1364], ["O", 0.2998, 0.2705, 0.6017], ["Zr", 0.2336, 0.9206, 0.51], ["O", 0.8768, 0.9132, 0.4818], ["O", 0.4425, 0.3176, 0.5054], ["O", 0.3484, 0.1658, 0.2778], ["Sc", 0.2182, 0.2533, 0.5235], ["Zr", 0.5649, 0.3003, 0.2925], ["Sc", 0.8509, 0.3105, 0.2803], ["O", 0.8909, 0.0351, 0.3787], ["Zr", 0.1273, 0.0014, 0.8288], ["O", 0.9866, 0.3987, 0.4266], ["Sc", 0.8147, 0.4555, 0.7116], ["O", 0.0249, 0.5044, 0.2731], ["O", 0.6349, 0.1649, 0.2756], ["O", 0.9691, 0.9046, 0.6928], ["Sc", 0.4482, 0.2221, 0.5912], ["O", 0.6553, 0.9972, 0.4339], ["O", 0.3928, 0.4503, 0.8395], ["Sc", 0.7268, 0.129, 0.6788], ["O", 0.8913, 0.6162, 0.5761], ["O", 0.4164, 0.1153, 0.6668], ["O", 0.3988, 0.652, 0.2859], ["O", 0.1763, 0.3874, 0.3323], ["Sc", 0.4845, 0.5202, 0.4755], ["O", 0.7613, 0.4437, 0.2717], ["O", 0.9882, 0.4495, 0.6944], ["O", 0.1621, 0.7668, 0.6548], ["O", 0.6341, 0.7004, 0.7873], ["Zr", 0.5729, 0.7857, 0.6024], ["O", 0.5805, 0.6713, 0.4059], ["O", 0.0316, 0.1991, 0.5575], ["O", 0.7387, 0.2465, 0.4864], ["O", 0.311, 0.5433, 0.7317], ["O", 0.4748, 0.8426, 0.8262], ["Zr", 0.8371, 0.4175, 0.5494], ["Sc", 0.9945, 0.7833, 0.6333], ["O", 0.4951, 0.4499, 0.3008], ["O", 0.8788, 0.5383, 0.4754], ["O", 0.5745, 0.9479, 0.6579], ["Sc", 0.8023, 0.7414, 0.7357], ["Zr", 0.0689, 0.6388, 0.4227], ["Sc", 0.2632, 0.3676, 0.7762], ["O", 0.8813, 0.0952, 0.6457], ["Sc", 0.3346, 0.4243, 0.6578], ["O", 0.7581, 0.0192, 0.7464], ["O", 0.3787, 0.7614, 0.5999], ["O", 0.36, 0.3782, 0.4084], ["O", 0.557, 0.3253, 0.8134], ["O", 0.4943, 0.7069, 0.5137], ["Zr", 0.9678, 0.6573, 0.8347], ["O", 0.6665, 0.256, 0.7217], ["O", 0.7885, 0.2283, 0.3633], ["O", 0.1166, 0.1553, 0.7863], ["O", 0.4098, 0.0225, 0.5646], ["O", 0.7637, 0.6088, 0.8841], ["O", 0.4041, 0.3488, 0.7256], ["O", 0.6548, 0.884, 0.3134], ["Zr", 0.0176, 0.316, 0.6218], ["O", 0.8826, 0.5603, 0.3721], ["Sc", 0.6832, 0.5763, 0.5982], ["Sc", 0.8848, 0.9964, 0.5676], ["O", 0.6441, 0.3764, 0.5917], ["O", 0.1225, 0.2783, 0.69], ["O", 0.0231, 0.0067, 0.2398], ["O", 0.0715, 0.8936, 0.5621], ["Zr", 0.5744, 0.8331, 0.7445], ["Sc", 0.9764, 0.0811, 0.7175], ["O", 0.4133, 0.0334, 0.4578], ["O", 0.0314, 0.4546, 0.5552], ["Sc", 0.1857, 0.4105, 0.4202], ["O", 0.1041, 0.8298, 0.2474], ["Zr", 0.0411, 0.0005, 0.4178], ["Zr", 0.5752, 0.6652, 0.321], ["Sc", 0.9249, 0.6444, 0.2974], ["O", 0.0169, 0.9016, 0.3417], ["Zr", 0.4645, 0.2084, 0.7457], ["Sc", 0.889, 0.7289, 0.508], ["O", 0.2348, 0.6078, 0.3997], ["O", 0.1307, 0.0834, 0.9017], ["O", 0.787, 0.7949, 0.5892], ["O", 0.1513, 0.831, 0.861], ["Sc", 0.3995, 0.206, 0.4341], ["Zr", 0.2112, 0.5902, 0.3143], ["O", 0.7993, 0.564, 0.7778], ["O", 0.6798, 0.6109, 0.5067], ["O", 0.0586, 0.8215, 0.4477], ["O", 0.4979, 0.5672, 0.6097], ["Sc", 0.3736, 0.9175, 0.6461], ["Zr", 0.5922, 0.5151, 0.8278], ["Zr", 0.8703, 0.1768, 0.4292], ["O", 0.963, 0.4991, 0.8745], ["O", 0.1335, 0.7309, 0.3423], ["Sc", 0.8626, 0.9431, 0.3028], ["O", 0.3994, 0.959, 0.3354], ["Sc", 0.2559, 0.6031, 0.5463], ["Zr", 0.1868, 0.6151, 0.7001], ["Zr", 0.2325, 0.9662, 0.3161], ["O", 0.8936, 0.1491, 0.2651], ["O", 0.3119, 0.0316, 0.7865], ["O", 0.6887, 0.9628, 0.5456], ["O", 0.0675, 0.2047, 0.4456], ["O", 0.7715, 0.7236, 0.2931], ["O", 0.9464, 0.8366, 0.8049], ["O", 0.8133, 0.2785, 0.6156], ["O", 0.1965, 0.721, 0.4983], ["Sc", 0.7722, 0.3861, 0.4131], ["Sc", 0.6007, 0.0234, 0.3386], ["Sc", 0.3034, 0.3072, 0.3281], ["O", 0.2736, 0.4531, 0.5007], ["O", 0.6418, 0.7597, 0.684], ["O", 0.2057, 0.0846, 0.4816], ["Sc", 0.6614, 0.8252, 0.466], ["O", 0.3735, 0.8205, 0.7267], ["Sc", 0.5765, 0.0507, 0.5022], ["O", 0.1129, 0.6644, 0.7747], ["O", 0.8045, 0.6144, 0.6733], ["O", 0.2388, 0.1144, 0.3744], ["O", 0.5736, 0.2949, 0.3784], ["Sc", 0.2932, 0.8392, 0.803], ["O", 0.2136, 0.5039, 0.6271], ["H", 0.9723, 0.1845, 0.2398], ["H", 0.0246, 0.0494, 0.204], ["H", 0.0527, 0.9346, 0.2333], ["H", 0.145, 0.8094, 0.2156], ["H", 0.9123, 0.4337, 0.9039], ["H", 0.5091, 0.834, 0.8622], ["H", 0.7712, 0.6652, 0.9163], ["H", 0.1425, 0.1715, 0.9144]]}, "structure_after_r2scan": {"lattice_angstrom": [[11.0, 0.0, 0.0], [-5.5, 9.526, 0.0], [0.0, 0.0, 23.84]], "sites_fractional": [["Mo", 0.1706, 0.6489, 0.0701], ["S", 0.8363, 0.3158, 0.005], ["S", 0.8378, 0.3163, 0.1366], ["Mo", 0.3385, 0.982, 0.0701], ["S", 0.0033, 0.6483, 0.0046], ["S", 0.0033, 0.6489, 0.1353], ["Mo", 0.1716, 0.1493, 0.0685], ["S", 0.8372, 0.8152, 0.0041], ["S", 0.8372, 0.8154, 0.1352], ["Mo", 0.3372, 0.4822, 0.0697], ["S", 0.0032, 0.1504, 0.0042], ["S", 0.0047, 0.1501, 0.1333], ["Mo", 0.5042, 0.8152, 0.0705], ["S", 0.1707, 0.4832, 0.0042], ["S", 0.1716, 0.483, 0.1357], ["Mo", 0.5034, 0.315, 0.0703], ["S", 0.1726, 0.9809, 0.0043], ["S", 0.1725, 0.9844, 0.1338], ["Mo", 0.6703, 0.6483, 0.07], ["S", 0.3384, 0.3161, 0.0037], ["S", 0.336, 0.315, 0.1353], ["Mo", 0.8364, 0.9818, 0.0695], ["S", 0.5043, 0.6492, 0.0044], ["S", 0.5038, 0.6479, 0.1358], ["Mo", 0.671, 0.1488, 0.0709], ["S", 0.3378, 0.8152, 0.0046], ["S", 0.3372, 0.8151, 0.1361], ["Mo", 0.8363, 0.482, 0.0706], ["S", 0.505, 0.1489, 0.0048], ["S", 0.5041, 0.1489, 0.1362], ["Mo", 0.0045, 0.8158, 0.0697], ["S", 0.6697, 0.4807, 0.0051], ["S", 0.6692, 0.4819, 0.1361], ["Mo", 0.0043, 0.3177, 0.07], ["S", 0.6695, 0.9822, 0.0047], ["S", 0.6712, 0.9816, 0.1361], ["O", 0.2982, 0.2707, 0.6029], ["Zr", 0.2315, 0.9211, 0.5098], ["O", 0.8759, 0.9166, 0.482], ["O", 0.4423, 0.3202, 0.5061], ["O", 0.3507, 0.1682, 0.2783], ["Sc", 0.2153, 0.2542, 0.5245], ["Zr", 0.5658, 0.3047, 0.2938], ["Sc", 0.8507, 0.315, 0.2814], ["O", 0.8926, 0.0396, 0.378], ["Zr", 0.122, 0.9948, 0.8292], ["O", 0.9857, 0.3991, 0.4283], ["Sc", 0.8085, 0.4516, 0.7062], ["O", 0.0265, 0.5072, 0.2718], ["O", 0.6374, 0.1697, 0.2766], ["O", 0.9642, 0.9045, 0.6932], ["Sc", 0.4471, 0.2233, 0.5914], ["O", 0.6551, 0.9979, 0.4341], ["O", 0.3848, 0.445, 0.8391], ["Sc", 0.7229, 0.127, 0.6808], ["O", 0.8891, 0.6185, 0.5756], ["O", 0.4138, 0.1167, 0.6672], ["O", 0.3977, 0.6541, 0.2855], ["O", 0.1745, 0.3876, 0.332], ["Sc", 0.4812, 0.5209, 0.4761], ["O", 0.7619, 0.4484, 0.2715], ["O", 0.9877, 0.4517, 0.6948], ["O", 0.158, 0.768, 0.656], ["O", 0.628, 0.6969, 0.7867], ["Zr", 0.5697, 0.7881, 0.6032], ["O", 0.5777, 0.672, 0.406], ["O", 0.0306, 0.2015, 0.5591], ["O", 0.7366, 0.247, 0.4878], ["O", 0.3107, 0.5446, 0.7318], ["O", 0.4709, 0.8381, 0.8272], ["Zr", 0.8357, 0.419, 0.5505], ["Sc", 0.9915, 0.7856, 0.6333], ["O", 0.4946, 0.4525, 0.3017], ["O", 0.8769, 0.5393, 0.4758], ["O", 0.57, 0.9478, 0.6589], ["Sc", 0.7956, 0.7384, 0.7348], ["Zr", 0.0678, 0.6392, 0.423], ["Sc", 0.2562, 0.3638, 0.7747], ["O", 0.8788, 0.0977, 0.6467], ["Sc", 0.3356, 0.4271, 0.6579], ["O", 0.7543, 0.0143, 0.7469], ["O", 0.3728, 0.7587, 0.6024], ["O", 0.358, 0.378, 0.4088], ["O", 0.5516, 0.317, 0.816], ["O", 0.4901, 0.7095, 0.5144], ["Zr", 0.9595, 0.6522, 0.8325], ["O", 0.6624, 0.2539, 0.7231], ["O", 0.789, 0.2311, 0.3644], ["O", 0.1132, 0.1503, 0.7872], ["O", 0.4069, 0.022, 0.5649], ["O", 0.7517, 0.6074, 0.8823], ["O", 0.4086, 0.3537, 0.7276], ["O", 0.655, 0.8873, 0.3135], ["Zr", 0.0144, 0.3174, 0.6239], ["O", 0.8835, 0.5586, 0.372], ["Sc", 0.681, 0.5799, 0.5973], ["Sc", 0.8825, 0.9989, 0.5682], ["O", 0.643, 0.3796, 0.593], ["O", 0.1215, 0.2795, 0.6924], ["O", 0.028, 0.0156, 0.2411], ["O", 0.0686, 0.8948, 0.5617], ["Zr", 0.568, 0.8287, 0.7453], ["Sc", 0.9731, 0.0805, 0.7185], ["O", 0.4108, 0.0339, 0.4579], ["O", 0.0291, 0.4546, 0.5566], ["Sc", 0.1837, 0.411, 0.4201], ["O", 0.101, 0.8319, 0.2471], ["Zr", 0.0395, 0.0019, 0.418], ["Zr", 0.5735, 0.6678, 0.3211], ["Sc", 0.9232, 0.6525, 0.2991], ["O", 0.0133, 0.8992, 0.3418], ["Zr", 0.4612, 0.2058, 0.7473], ["Sc", 0.889, 0.7315, 0.5077], ["O", 0.2324, 0.6075, 0.3995], ["O", 0.1222, 0.0791, 0.9028], ["O", 0.7848, 0.7981, 0.5899], ["O", 0.1433, 0.8249, 0.8616], ["Sc", 0.3974, 0.2072, 0.4348], ["Zr", 0.2097, 0.5914, 0.3139], ["O", 0.7927, 0.5579, 0.7747], ["O", 0.6788, 0.6189, 0.5061], ["O", 0.0572, 0.8229, 0.4477], ["O", 0.4949, 0.5686, 0.6084], ["Sc", 0.3696, 0.9187, 0.6469], ["Zr", 0.5818, 0.5071, 0.8257], ["Zr", 0.8701, 0.1779, 0.4304], ["O", 0.9423, 0.4927, 0.8763], ["O", 0.1336, 0.734, 0.3426], ["Sc", 0.8615, 0.9462, 0.3026], ["O", 0.4, 0.9606, 0.3357], ["Sc", 0.2536, 0.6029, 0.5472], ["Zr", 0.1864, 0.6168, 0.6997], ["Zr", 0.2323, 0.9661, 0.3168], ["O", 0.8948, 0.1539, 0.2633], ["O", 0.3071, 0.0275, 0.7875], ["O", 0.6862, 0.965, 0.5465], ["O", 0.0666, 0.2056, 0.4463], ["O", 0.7702, 0.7269, 0.2925], ["O", 0.9406, 0.8313, 0.8048], ["O", 0.811, 0.2845, 0.6193], ["O", 0.1946, 0.7214, 0.4989], ["Sc", 0.7713, 0.3864, 0.4145], ["Sc", 0.6016, 0.0268, 0.3399], ["Sc", 0.3027, 0.3081, 0.3285], ["O", 0.2715, 0.4539, 0.5009], ["O", 0.636, 0.757, 0.6838], ["O", 0.2047, 0.0868, 0.4819], ["Sc", 0.6591, 0.8236, 0.4669], ["O", 0.369, 0.82, 0.7277], ["Sc", 0.5743, 0.0502, 0.5021], ["O", 0.1099, 0.6615, 0.7756], ["O", 0.8013, 0.6166, 0.6716], ["O", 0.2369, 0.1141, 0.3743], ["O", 0.5725, 0.2952, 0.3794], ["Sc", 0.2885, 0.8348, 0.8046], ["O", 0.2122, 0.5022, 0.6277], ["H", 0.9939, 0.2036, 0.2548], ["H", 0.0263, 0.0614, 0.2065], ["H", 0.0562, 0.9434, 0.2329], ["H", 0.1397, 0.8033, 0.217], ["H", 0.8734, 0.4174, 0.8987], ["H", 0.5063, 0.8276, 0.8626], ["H", 0.7635, 0.6843, 0.9056], ["H", 0.1318, 0.171, 0.9035]]}, "definitions": "The barrier for holes is the channel's valence edge less the insulator's, and that for electrons is the insulator's conduction edge less the channel's. By our own rule, the glass's valence edge passes over one filled level for every 20 anions, which in oxides usually puts it 0.2 to 0.7 eV under the highest, and with nitrogen can put it further. Its conduction edge passes over up to as many empty levels that are spread over fewer than ten atoms.", "run_times": ["r²SCAN and HSE06 on the channel in our DFT code, 2 runs (3 to 12 atoms): 8 to 30 s each on 16 vCPUs (AMD EPYC, Intel Xeon).", "melt, quench and vibrations of the glass with PET-MAD, 6 runs (108 atoms): 1,836 to 2,384 s each on 4 vCPUs (AMD EPYC).", "r²SCAN relaxation of the glass in our DFT code, 6 runs (108 atoms): 117 to 609 s each on 16 vCPUs (AMD EPYC, Intel Xeon).", "levels of the glass in our DFT code, once with HSE06 and twice with dielectric-dependent PBE0, 6 runs (108 atoms): 247 to 283 s each on 16 vCPUs (AMD EPYC).", "melt and quench of the film with PET-MAD, 16 runs (128 atoms): 1,323 to 2,330 s each on 4 vCPUs (AMD EPYC).", "relaxation of the sheet on the film with PET-MAD and D3, 16 runs (164 atoms): 304 to 668 s each on 4 vCPUs (AMD EPYC).", "r²SCAN+rVV10 relaxation of the stack in our DFT code, 16 runs (164 atoms): 57 to 151 s each on 16 vCPUs (AMD EPYC, Intel Xeon)."]}